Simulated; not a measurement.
{"formula": "Mg3Ga2", "space_group": "R-3c", "property": "orbital make-up of the electronic states", "method": {"name": "r²SCAN, with Löwdin's projections of the states", "program": "our DFT code", "known_error": "In our tests on 61 crystals, our DFT code and VASP agreed within 0.05 eV on a centre and 1 point on a share nine times in ten, but another choice of orbitals often changes a share by 10 to 60% of itself, and typically moves a centre by 0.1 eV, or by 0.3 for an early metal's d and 0.7 for a metal's p."}, "notes": ["Our DFT code projects the states on free atoms' orbitals, made orthogonal by Löwdin's method, and our own script averages over energy, so counts and shares are approximate.", "A shell's centre is the mean energy of the middle 80% of its filled states, over all its element's atoms, and its marks are the means around their 10% and 90% points. Its count includes its share of the bonds, so a formally empty shell has one too.", "Energies are from the Fermi level, and states are counted down to −17 eV. A shell may have gaps between its marks, so its centre is a mean and needn't be a level. Weight in a distant band can pull a mark far out, and the centre too.", "Densities of states are of both spins, and are converged to about 5%, except beside narrow peaks and in dips. Those at the Fermi level are averaged over about 0.1 eV, so beside a steep edge they take in its tail.", "The rest of the states lies in shells that aren't named, such as most elements' outer s, or in no orbital, as between the atoms. Most metals' empty p shells aren't projected on, so their neighbours' counts and shares take in part of that weight."], "structure": {"cell": {"a": 7.896, "c": 11.213}, "sites": [["Mg", "18e", 0.3094, 0, 0.25], ["Ga", "12c", 0, 0, 0.1195]], "relaxed_in": "r²SCAN", "starting_structure": "a calculated one from the Alexandria database"}, "values": {"filled_shells": {"Ga 4s": {"electrons_per_atom": 1.5, "centre_eV": -6.39, "lower_mark_eV": -8.8, "upper_mark_eV": -2.2}, "Ga 4p": {"electrons_per_atom": 3.3, "centre_eV": -2.68, "lower_mark_eV": -6.2, "upper_mark_eV": -0.6}}, "states_at_the_fermi_level_per_eV_per_atom": 0.35, "mean_states_per_eV_per_atom_in_ranges_from_the_fermi_level": {"−1.5 to 0 eV": 0.35, "−0.3 to 0 eV": 0.32, "0 to 0.3 eV": 0.36, "0 to 1.5 eV": 0.36}, "shares_at_the_fermi_level_percent": {"Ga 4p": 62, "Ga 4s": 8, "the rest": 30}, "states_at_the_fermi_level_per_eV_per_atom_of_its_element": {"Ga 4s": 0.068, "Ga 4p": 0.54}}, "ground_state": {"method": "r²SCAN", "program": "our DFT code", "energy_above_hull_meV_per_atom": 85, "magnetic_order": "none"}, "notes_on_the_results": {"notes": ["Within 1.5 eV of the Fermi level the density of states, per eV and atom and averaged over about 0.1 eV, is highest (0.41) at −1.45 eV. Within 1.5 eV of the Fermi level it is lowest (0.31) at −0.90 eV.", "The remaining notes are on the crystal's structure and ground state.", "Another structure of this formula, one from Alexandria in space group P4/mbm, lies 44 meV per atom below the crystal."]}, "run_times": {"this_property": ["Our DFT code, r²SCAN single point with density of states (10 atoms, 6×6×6 k-mesh, 11×11×11 k-mesh for the density of states): 11 s on 16 vCPUs (Intel Xeon)."]}}